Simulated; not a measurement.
{"material": "Sn(100) on TiSi₂(010) (C49 structure)", "family": "metal films on silicides and a germanide", "design": {"metal": "Sn(100)", "substrate": "C49-TiSi2(010)"}, "interface": "Sn(100) on TiSi₂(010) (C49 structure)", "metal_structure": "β-tin", "model": "A clean film on a clean face, at 0 K. It is strained to a common cell with at least six of its atoms to a layer, and never to a smaller one or a multiple of that, even where the two lattices match, so it usually meets the face at many different sites. The work of adhesion is the work to part them, or twice the metal's surface energy if that is less. The contact angle follows from it by the Young–Dupré equation.", "method": "r²SCAN+rVV10 with PAW at 450 eV, in the DFT code. The learned potential PET-MAD searched for the face's reconstruction and the film's placing, and DFT relaxed the lowest that it found, with the ceramic's lower half held and the film's outer layers rigid. There is no dipole correction. Each material's crystal and surface energy, and an insulator's band edges, were calculated once beforehand, and aren't among this design's timed runs.", "check_against_measurements": {"summary": "No measurement of wetting was found for these crystals, so the values are unchecked. On insulating oxides and halides, the same method's changes were 0.73 J/m² off, against 0.84 for predicting none.", "properties": {}}, "caution": "Some of these results are doubtful; see the notes after them.", "work_of_adhesion_J_per_m2": 1.19, "work_to_part_J_per_m2": 1.5, "work_to_part_before_sides_relax_J_per_m2": 1.83, "work_to_part_by_PET_MAD_J_per_m2": 1.23, "contact_angle_degrees": 0, "metal_surface_energy_J_per_m2": 0.59, "ceramic_surface_energy_mean_of_both_faces_J_per_m2": 2.02, "first_layer_above_highest_ceramic_atom_angstrom": 2.11, "first_layer_to_nearest_ceramic_atom": {"Sn–Si": {"least_angstrom": 2.7, "mean_angstrom": 2.79}, "Sn–Ti": {"least_angstrom": 3.01, "mean_angstrom": 3.14}}, "in_the_top_angstrom_of_a_cell_of_the_bare_face": "1 Si and 1 Ti", "area_angstrom2": 75.3, "film_principal_strains": [0.0678, -0.048], "angle_as_laid_between_film_shortest_in_plane_bond_and_face_shortest_repeat_degrees": 12.2, "k_mesh": [4, 3, 1], "crystals": ["TiSi₂ is indexed in Cmcm, with a = 3.521 Å, b = 13.469 Å, c = 3.562 Å, as DFT relaxed it. It started from the Materials Project's entry mp-1077503, which PET-MAD relaxed first."], "structure_relaxed_by_PET_MAD": {"cell_angstrom": [[7.043, 0.0, 0.0], [0.0, 10.687, 0.0], [0.0, 0.0, 34.026]], "elements": ["Si", "Si", "Si", "Si", "Si", "Si", "Ti", "Ti", "Ti", "Ti", "Ti", "Ti", "Si", "Si", "Si", "Si", "Si", "Si", "Si", "Si", "Si", "Si", "Si", "Si", "Ti", "Ti", "Ti", "Ti", "Ti", "Ti", "Si", "Si", "Si", "Si", "Si", "Si", "Si", "Si", "Si", "Si", "Si", "Si", "Ti", "Ti", "Ti", "Ti", "Ti", "Ti", "Si", "Si", "Si", "Si", "Si", "Si", "Si", "Si", "Si", "Si", "Si", "Si", "Ti", "Ti", "Ti", "Ti", "Ti", "Ti", "Si", "Si", "Si", "Si", "Si", "Si", "Sn", "Sn", "Sn", "Sn", "Sn", "Sn", "Sn", "Sn", "Sn", "Sn", "Sn", "Sn", "Sn", "Sn", "Sn", "Sn", "Sn", "Sn", "Sn", "Sn", "Sn", "Sn", "Sn", "Sn", "Sn", "Sn", "Sn", "Sn", "Sn", "Sn", "Sn", "Sn"], "positions_angstrom": [[7.037, 0.886, 5.5], [7.037, 4.448, 5.5], [7.037, 8.01, 5.5], [3.516, 0.886, 5.5], [3.516, 4.448, 5.5], [3.516, 8.01, 5.5], [1.756, 2.667, 5.985], [1.756, 6.23, 5.985], [1.756, 9.792, 5.985], [5.278, 2.667, 5.985], [5.278, 6.23, 5.985], [5.278, 9.792, 5.985], [1.758, 0.888, 7.952], [1.758, 4.451, 7.952], [1.758, 8.013, 7.952], [5.279, 0.888, 7.952], [5.279, 4.451, 7.952], [5.279, 8.013, 7.952], [7.04, 2.67, 7.958], [7.04, 6.232, 7.958], [7.04, 9.795, 7.958], [3.519, 2.67, 7.958], [3.519, 6.232, 7.958], [3.519, 9.795, 7.958], [7.042, 0.89, 9.954], [7.042, 4.452, 9.954], [7.042, 8.015, 9.954], [3.52, 0.89, 9.954], [3.52, 4.452, 9.954], [3.52, 8.015, 9.954], [1.761, 2.672, 10.545], [1.761, 6.234, 10.545], [1.761, 9.797, 10.545], [5.282, 2.672, 10.545], [5.282, 6.234, 10.545], [5.282, 9.797, 10.545], [1.764, 0.886, 12.13], [1.764, 4.454, 12.13], [1.764, 8.014, 12.128], [5.286, 0.886, 12.13], [5.286, 4.454, 12.13], [5.285, 8.013, 12.128], [7.048, 2.669, 12.737], [7.048, 6.239, 12.747], [7.047, 9.786, 12.746], [3.526, 2.669, 12.735], [3.526, 6.238, 12.746], [3.526, 9.787, 12.747], [7.047, 0.887, 14.716], [7.048, 4.455, 14.717], [7.049, 8.014, 14.748], [3.526, 0.888, 14.718], [3.526, 4.454, 14.717], [3.528, 8.014, 14.746], [1.764, 2.67, 14.734], [1.766, 6.239, 14.757], [1.766, 9.79, 14.754], [5.284, 2.671, 14.732], [5.287, 6.238, 14.755], [5.288, 9.789, 14.756], [1.767, 0.898, 16.712], [1.77, 4.43, 16.712], [1.768, 8.01, 16.754], [5.286, 0.904, 16.713], [5.285, 4.432, 16.712], [5.288, 8.006, 16.752], [7.042, 2.667, 17.314], [7.057, 6.162, 17.338], [7.05, 9.854, 17.344], [3.522, 2.665, 17.369], [3.529, 6.16, 17.342], [3.533, 9.853, 17.321], [7.124, 7.985, 19.576], [8.879, 5.532, 19.564], [5.339, 10.437, 19.546], [12.308, 13.34, 19.453], [8.858, 10.448, 19.538], [10.618, 8.005, 19.563], [8.725, 13.338, 19.439], [5.333, 16.238, 19.542], [10.628, 8.198, 22.69], [5.387, 5.547, 22.641], [8.89, 10.884, 22.619], [7.147, 13.55, 22.65], [7.526, 7.767, 22.689], [9.336, 15.769, 22.628], [5.78, 10.426, 22.641], [11.069, 13.103, 22.614], [7.121, 8.286, 25.592], [8.882, 5.614, 25.592], [5.361, 10.958, 25.592], [10.643, 13.63, 25.592], [9.322, 10.29, 25.592], [11.083, 7.618, 25.592], [7.562, 12.962, 25.592], [5.801, 15.634, 25.592], [10.643, 8.286, 28.526], [5.361, 5.614, 28.526], [8.882, 10.958, 28.526], [7.121, 13.63, 28.526], [7.562, 7.618, 28.526], [9.322, 15.634, 28.526], [5.801, 10.29, 28.526], [11.083, 12.962, 28.526]]}, "structure_relaxed_by_DFT": {"cell_angstrom": [[7.043, 0.0, 0.0], [0.0, 10.687, 0.0], [0.0, 0.0, 34.026]], "elements": ["Si", "Si", "Si", "Si", "Si", "Si", "Ti", "Ti", "Ti", "Ti", "Ti", "Ti", "Si", "Si", "Si", "Si", "Si", "Si", "Si", "Si", "Si", "Si", "Si", "Si", "Ti", "Ti", "Ti", "Ti", "Ti", "Ti", "Si", "Si", "Si", "Si", "Si", "Si", "Si", "Si", "Si", "Si", "Si", "Si", "Ti", "Ti", "Ti", "Ti", "Ti", "Ti", "Si", "Si", "Si", "Si", "Si", "Si", "Si", "Si", "Si", "Si", "Si", "Si", "Ti", "Ti", "Ti", "Ti", "Ti", "Ti", "Si", "Si", "Si", "Si", "Si", "Si", "Sn", "Sn", "Sn", "Sn", "Sn", "Sn", "Sn", "Sn", "Sn", "Sn", "Sn", "Sn", "Sn", "Sn", "Sn", "Sn", "Sn", "Sn", "Sn", "Sn", "Sn", "Sn", "Sn", "Sn", "Sn", "Sn", "Sn", "Sn", "Sn", "Sn", "Sn", "Sn"], "positions_angstrom": [[7.037, 0.886, 5.5], [7.037, 4.448, 5.5], [7.037, 8.01, 5.5], [3.516, 0.886, 5.5], [3.516, 4.448, 5.5], [3.516, 8.01, 5.5], [1.756, 2.667, 5.985], [1.756, 6.23, 5.985], [1.756, 9.792, 5.985], [5.278, 2.667, 5.985], [5.278, 6.23, 5.985], [5.278, 9.792, 5.985], [1.758, 0.888, 7.952], [1.758, 4.451, 7.952], [1.758, 8.013, 7.952], [5.279, 0.888, 7.952], [5.279, 4.451, 7.952], [5.279, 8.013, 7.952], [7.04, 2.67, 7.958], [7.04, 6.232, 7.958], [7.04, 9.795, 7.958], [3.519, 2.67, 7.958], [3.519, 6.232, 7.958], [3.519, 9.795, 7.958], [7.042, 0.89, 9.954], [7.042, 4.452, 9.954], [7.042, 8.015, 9.954], [3.52, 0.89, 9.954], [3.52, 4.452, 9.954], [3.52, 8.015, 9.954], [1.761, 2.672, 10.545], [1.761, 6.234, 10.545], [1.761, 9.797, 10.545], [5.282, 2.672, 10.545], [5.282, 6.234, 10.545], [5.282, 9.797, 10.545], [1.762, 0.888, 12.134], [1.762, 4.454, 12.134], [1.762, 8.015, 12.134], [5.283, 0.888, 12.134], [5.284, 4.454, 12.134], [5.283, 8.014, 12.135], [7.045, 2.671, 12.692], [7.045, 6.239, 12.702], [7.044, 9.79, 12.702], [3.523, 2.67, 12.692], [3.522, 6.238, 12.702], [3.523, 9.79, 12.703], [7.047, 0.884, 14.704], [7.047, 4.454, 14.704], [7.047, 8.012, 14.727], [3.526, 0.885, 14.705], [3.525, 4.453, 14.704], [3.526, 8.012, 14.728], [1.763, 2.669, 14.707], [1.765, 6.238, 14.73], [1.764, 9.787, 14.728], [5.285, 2.669, 14.704], [5.286, 6.238, 14.728], [5.286, 9.786, 14.73], [1.765, 0.904, 16.661], [1.765, 4.428, 16.663], [1.766, 8.012, 16.697], [5.288, 0.908, 16.662], [5.287, 4.429, 16.66], [5.286, 8.01, 16.693], [7.042, 2.667, 17.32], [7.053, 6.16, 17.324], [7.051, 9.863, 17.333], [3.523, 2.666, 17.324], [3.528, 6.152, 17.345], [3.531, 9.864, 17.327], [7.115, 7.99, 19.506], [8.857, 5.526, 19.474], [5.336, 10.457, 19.478], [12.286, 13.343, 19.403], [8.838, 10.472, 19.456], [10.6, 8.012, 19.494], [8.778, 13.347, 19.382], [5.327, 16.226, 19.47], [10.578, 8.222, 22.549], [5.323, 5.634, 22.505], [8.886, 10.985, 22.469], [7.12, 13.554, 22.53], [7.502, 7.773, 22.545], [9.278, 15.71, 22.47], [5.744, 10.358, 22.504], [11.13, 13.118, 22.455], [7.102, 8.305, 25.461], [8.863, 5.633, 25.461], [5.341, 10.977, 25.461], [10.624, 13.648, 25.461], [9.303, 10.309, 25.461], [11.064, 7.637, 25.461], [7.542, 12.981, 25.461], [5.782, 15.652, 25.461], [10.624, 8.305, 28.395], [5.341, 5.633, 28.395], [8.863, 10.977, 28.395], [7.102, 13.648, 28.395], [7.542, 7.637, 28.395], [9.303, 15.652, 28.395], [5.782, 10.309, 28.395], [11.064, 12.981, 28.395]]}, "work_of_adhesion_is_capped": "The calculated work to part is larger than the metal's own work of cohesion, so the work of adhesion is the latter. The work to part is the interface's, and a margin of under about 0.1 J/m² doesn't settle which would break first.", "notes_on_the_results": {"warnings": ["The first layer's atoms have moved sideways against one another by 0.8 Å in rms, so that layer has turned or rearranged under the rest of the film, and the results are for that structure. In PET-MAD this placing takes 1.23 J/m² to part, against a median of 1.22 for all 16.", "Relaxed from where they part, the two sides would give 1.55 J/m². The work to part is less, since a side lies lower when it's relaxed as it was first made."]}, "run_times": ["search of a film's placings with PET-MAD (104 atoms): 125 s on 16 vCPUs (AMD EPYC).", "r²SCAN+rVV10 relaxation of a slab, 5 runs (32 to 104 atoms): 28 to 587 s each on 16 vCPUs (AMD EPYC, Intel Xeon)."]}